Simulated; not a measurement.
{"film": "amorphous Ga–Zn oxide (Ga:Zn = 5:1)", "defect": "one added H", "method": "Plane-wave PAW DFT in VASP 6.6.1, with the potentials In_d, Ga_d_GW, Zn, O and H, at 450 eV, in a periodic amorphous cell of about 72 metal atoms, made self-consistent at the one k-point (¼, ¼, ¼). Each run begins with a rough one in PBEsol, which in a charged cell gives a BRMIX warning, as it starts from neutral atoms. Every run is a single point at a structure that r²SCAN relaxed in our DFT code, in a cell that a learned potential had quenched. A defect's structure is a minimum from a search about one site. It needn't be the lowest there, nor its charge the stable one. The cell has one defect for about 100 O, and a uniform background cancels any charge. Its O are matched to the perfect film's by the least movement, which also names any vacant site, and a distance from the defect is from the nearest of that site and its H. r²SCAN and LAK are meta-GGAs, and HSE06 is a screened hybrid. A shift is a core electron's binding energy, as XPS sees it, less its element's mean in the perfect cell. An initial-state shift has no hole, and is that of the depth of r²SCAN's 1s level, for the metals too. A shift with the hole comes from the cost in total energy of taking an electron from one atom's O 1s, In 3d, Ga 2p or Zn 2p shell and out of the cell, while the valence electrons relax, without spin, and the atoms and the other core electrons are held. That cost less the 1s level's depth is set against its mean over eight O, or two atoms of that metal, drawn at random from the perfect cell, and the difference is added to the initial-state shift. A defect's cell is aligned with the perfect one on the levels of the half of the atoms that lie furthest from the defect. The atoms described are any hydroxyl's O, the nearest metal to any H on metal and, where electrons are trapped, the nearby metal or pair of metals whose spheres gain most s electrons in r²SCAN. Beside an H, those must also match the metals that hold the electrons in our DFT code. If that leaves no O or no metal, the most changed one is added, which is that within 4 Å whose 1s level the defect moves most, up or down. In, Ga and Zn count as bonded to O within 2.65, 2.35 and 2.5 Å, and to H within 2.45, 2.2 and 2.25, and H to O within 1.3.", "film's_making": "The film is modelled by 8 cubic, periodic and stoichiometric cells of 174 atoms, with no surface and no hydrogen of their own. A learned potential cooled each from a melt, at 10 K/ps from 1,900 to 700 K, at no pressure. r²SCAN relaxed the cells to zero pressure, though a cube keeps a shear stress of about 1 GPa, and aged them: it put a vacancy (neutral, and +2) or a proton at each O, or a hydride beside each metal atom, relaxed, undid that and relaxed again, and kept any form that was over 0.04 eV lower with no O–O or metal–metal bond. A wider search can still find lower ones. A sputtered or ALD film isn't made so, and its structure may differ.", "known_errors": "An initial-state shift can have the wrong sign beside a defect: in our first 450 or so defects, r²SCAN's hole added 0.4 to 1.0 eV at a hydroxyl, and took 0.3 to 1.0 eV from a metal with trapped electrons, 0.2 ± 0.1 from a hydride's metal and 0.1 ± 0.2 from an O beside a vacancy. Beside a charged defect that was alone, with no free carriers, the shifts would be roughly 0.2 eV higher for each positive charge and lower for each negative one, which can be 100% of them, and that isn't added. The few drawn atoms leave the zero of the shifts with a hole unsure by about 0.04 eV, or 8% of a shift of 0.5 eV. In five defects' cells, a cutoff of 600 eV or four k-points moved r²SCAN's shifts by at most 0.01 eV, or 2% of their mean size. Between gases, such shifts were within about 5% of those of PySCF with all electrons, though each metal had only two or three gases. No larger cell was tried, and no second code has repeated a film.", "lab_check": "Against hydroxyls' measured O 1s shifts in eight crystalline hydroxides and oxyhydroxides, r²SCAN's were 14% (0.16 eV) off on average, mostly too small, which passes our bar of 25%. LAK's and HSE06's were 12% off. In amorphous InGaZnO₄, ZnGa₂O₄ and ZnAl₂O₄, seven separations of O 1s from a metal's line, less the same in that metal's own oxide, were 92% (0.23 eV) off in r²SCAN, which misses that bar, though the sources themselves scatter by 0.1 to 0.3 eV. The shifts of metal–metal bonds in GaSe and InSe had the right sign and were 33% too small, but are too few for a test. No shift at a vacancy or a hydride was checked.", "series": "XPS shifts: added H atoms in amorphous Ga–Zn oxide (Ga:Zn = 5:1)", "cell": {"name": "cell 4, site 147", "atoms_with_no_defect": "Ga60 Zn12 O102", "side_Å": 12.78, "film's_density_g/cm³": 5.2}, "charge": "+1", "hydrogen_is": "a hydroxyl", "atoms_within_4_Å_of_the_defect_or_described_below,_by_their_numbers_in_this_cell,_xyz_in_Å": "H 174: 0.00 0.00 0.00; O 137: -0.20 0.97 0.07; O 156: 0.22 -1.72 0.45; O 111: 1.64 -0.07 -1.74; Ga 50: 1.04 1.66 1.41; Ga 49: -2.04 1.25 -0.42; Ga 9: 0.16 -1.12 2.15; O 141: -2.40 -0.66 -0.27; Ga 39: -1.30 -2.11 -0.52; O 113: 1.59 0.13 2.23; Ga 34: 1.52 1.81 -1.61; Zn 61: 2.57 -1.39 -0.70; O 147: -1.29 -0.05 2.72; O 171: 1.91 2.55 0.09; O 117: -0.59 -2.24 -2.24; Ga 3: 0.69 -1.09 -2.97; O 151: -2.31 0.96 -2.23; O 138: -1.86 3.15 -0.36; O 145: 0.20 2.50 -2.75; O 104: 0.22 2.62 2.73; O 112: -3.52 1.14 1.00", "about_this_form": ["A wider search in r²SCAN has since found a lower form at this site and charge."], "atoms": [{"line": "O 1s of atom 137", "is": "a hydroxyl's O", "neighbours_(and_how_many_O_each_metal_has)": "Ga at 1.92 Å (5 O), Ga at 1.95 Å (4 O); H at 0.989 Å", "from_the_defect_Å": 0.99, "in_the_perfect_film": "Ga at 1.85 Å (5 O), Ga at 1.87 Å (4 O), Ga at 2.06 Å (5 O)", "moved_from_there_Å": 0.31, "initial-state_shift_in_r²SCAN_eV": 1.12, "of_which_the_change_from_the_perfect_film_eV": 1.37, "shift_with_the_hole_eV": {"r²SCAN": 1.63, "LAK": 1.77, "HSE06": 1.66}}, {"line": "Ga 2p of atom 50", "is": "the most changed metal within 4 Å", "neighbours": "O at 1.82, 1.82, 1.82 and 1.95 Å; nearest metal Ga at 3.00 Å", "from_the_defect_Å": 2.41, "in_the_perfect_film": "O at 1.83, 1.84, 1.85 and 1.87 Å; nearest metal Ga at 2.86 Å", "moved_from_there_Å": 0.13, "initial-state_shift_in_r²SCAN_eV": 0.43, "of_which_the_change_from_the_perfect_film_eV": 0.47, "shift_with_the_hole_eV": {"r²SCAN": 0.46, "LAK": 0.47, "HSE06": 0.48}}], "other_atoms_within_4_Å": {"columns": "the atom (and its neighbours), its distance from the defect in Å, its initial-state shift in r²SCAN, and the change in that from the perfect film, in eV", "rows": ["O 156 (Ga2, was Ga3) 1.80 0.08 0.04", "O 111 (Ga2Zn) 2.39 0.52 0.35", "Ga 49 (5 O) 2.43 0.25 0.25", "Ga 9 (4 O) 2.43 0.05 0.04", "O 141 (Ga3) 2.50 -0.20 0.02", "Ga 39 (4 O) 2.53 -0.08 0.07", "O 113 (Ga2Zn) 2.74 0.08 0.11", "Ga 34 (4 O, was 5 O) 2.86 0.43 0.34", "Zn 61 (3 O) 3.00 0.61 0.14", "O 147 (Ga3) 3.01 0.44 -0.03", "O 171 (Ga3) 3.19 0.55 0.49", "O 117 (Ga3) 3.23 0.49 0.12", "Ga 3 (4 O) 3.24 0.19 0.17", "O 151 (Ga3) 3.35 -0.56 0.02", "O 138 (Ga2Zn) 3.68 -0.11 0.14", "O 145 (Ga2Zn2) 3.72 0.24 0.11", "O 104 (Ga3) 3.79 0.42 0.15", "O 112 (Ga3, was Ga4) 3.84 0.95 0.04"]}, "initial-state_shifts_in_r²SCAN_of_the_cell's_101_O_other_than_a_hydroxyl's": {"mean_change_from_the_perfect_film_of_the_12_within_4_Å_eV": 0.13, "greatest_eV": {"here": 0.95, "at_the_same_sites_in_the_perfect_film": 0.96}, "number_over_+0.8_eV": {"here": 2, "at_the_same_sites_in_the_perfect_film": 2}}, "rough_addition_to_the_shifts_beside_the_defect_if_it_were_alone,_with_no_background_or_free_carriers,_as_a_point_charge_in_the_film's_calculated_static_permittivity_eV": 0.24, "mean_seconds_for_one_hole_on_16_vCPUs,_with_the_last_two_starting_from_r²SCAN's_orbitals": {"the start in PBEsol": 226, "r²SCAN": 314, "LAK": 287, "HSE06": 2458}, "run_times": ["r²SCAN ground state, with core levels and field gradients, in VASP, 2 runs (174 to 175 atoms): 527 to 668 s each on 16 vCPUs (AMD EPYC, Intel Xeon).", "single points with a core hole in r²SCAN, then LAK, then HSE06, in VASP, 2 runs (175 atoms): 2,963 to 3,608 s each on 16 vCPUs (Intel Xeon).", "LAK ground state, with core levels and field gradients, in VASP (175 atoms): 722 s on 16 vCPUs (AMD EPYC).", "HSE06 ground state, with core levels and field gradients, in VASP (175 atoms): 3,335 s on 16 vCPUs (Intel Xeon)."]}